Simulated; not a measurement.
{"formula": "Sr4ZnRe2O12", "space_group": "R-3m", "property": "Bader charges", "method": {"name": "r²SCAN, with Bader's analysis of the density", "program": "our DFT code", "known_error": "In our tests on over 100 crystals, our DFT code's and VASP's mean charges of an element differed by 0.01 e in the median, and by about 0.3 e at most, in perchlorates, where our DFT code's match a calculation with all the electrons."}, "notes": ["Sites are numbered by element in the order of the structure's list, and are given only where an element's atoms differ by 0.05 e or more.", "A Bader charge is not an oxidation state: in a salt it's usually smaller, and in an alloy it also counts how the atoms share the space.", "Our own script averages the atoms' charges, and gives any maximum of the density on a bond between two like atoms of a non-metal or metalloid to those atoms.", "The values leave out spin–orbit coupling.", "The remaining notes are on the crystal's structure and ground state.", "The gap of an oxide of Zn, Cd, In or tetravalent Sn in r²SCAN is often half the real one."], "values": {"mean_charges_e": {"Sr": 1.67, "Zn": 1.43, "Re": 3.09, "O": -1.19}, "charges_of_unlike_sites_e": {"O1": -1.26, "O2": -1.12}, "mean_basin_volumes_Å3": {"Sr": 15.9, "Zn": 8.0, "Re": 8.4, "O": 12.5}}, "structure": {"cell": {"a": 5.545, "c": 26.838}, "sites": [["Sr", "6c", 0, 0, 0.1318], ["Sr", "6c", 0, 0, 0.2922], ["Zn", "3a", 0, 0, 0], ["Re", "6c", 0, 0, 0.4213], ["O", "18h", 0.1582, 0.8418, 0.6227], ["O", "18h", 0.1622, 0.8378, 0.4566]], "relaxed_in": "r²SCAN", "starting_structure": "a calculated one from the Materials Cloud three-dimensional crystals database, as copied in the data set Massive Atomic Diversity"}, "ground_state": {"method": "r²SCAN", "program": "our DFT code", "energy_above_hull_meV_per_atom": 7, "magnetic_order": "none"}, "run_times": {"this_property": ["Our DFT code, r²SCAN single point with Bader charges (19 atoms, 196 k-points): 25 s on 4 vCPUs (AMD EPYC)."]}}